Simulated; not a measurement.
{"title": "A matched pair for the selective deposition of SiO₂: SiH₂(NEt₂)₂, with SiMe₃(NMe₂) as the inhibitor, on Ru(0001) and on SiO₂", "precursor": "SiH₂(NEt₂)₂ [bis(diethylamino)silane]", "inhibitor": "SiMe₃(NMe₂) [(dimethylamino)trimethylsilane]", "co-reactant": "H₂O [water]", "series": ["Selective deposition: SiH₂(NEt₂)₂ [bis(diethylamino)silane], after SiMe₃(NMe₂) [(dimethylamino)trimethylsilane], on two surfaces. The first is each member in turn, and the second is amorphous SiO₂ with 4.1 OH per nm²", "Selective deposition: each precursor, after SiMe₃(NMe₂) [(dimethylamino)trimethylsilane], on two surfaces. The first is bare Ru(0001), and the second is amorphous SiO₂ with 4.1 OH per nm²"], "method": "Plane-wave PAW DFT, on periodic slabs. Learned potentials quenched any glass and proposed the poses and paths, and r²SCAN+rVV10 refined the lowest, so it gives the structures, bond lengths and charges. The other functionals' energies are single points on those structures, with hybrids only where the slab has a gap. A lower pose or path may exist, and only a few sorts of first reaction were searched. On a layer those were up to three sorts at what is left of the surface, and one attack on the inhibitor.", "known_errors": "Such calculations failed our test of whether they predict a measured selectivity. A kinetic rule, which we fixed beforehand, turned their energies into a call of growth on one surface, on the other, or with no selectivity. It was right for 22 of 50 published cases (44%), where always saying “no selectivity” is right for 25. Of the 25 selective cases it got 6 and had 3 backwards, and it called 9 of the other 25 selective. Where all the functionals agreed it was right for 19 of 38. On 24 further cases it got 11, as does that same guess. This tests the slabs, the energies and that rule together, and says nothing of any one energy's accuracy. The simpler comparisons of rates that are given here weren't tested themselves, and neither they nor the methods' agreement should be read as a forecast of whether or where a film grows. Each surface is one small, ideal patch, which is taken to stay as it is. A rate is that of the most reactive site that was found, however scarce, so a face with few such sites can seem as reactive as one with many. Steps, grain boundaries, dirt, later reactions, the precursor's decomposition in the gas and the growth of nuclei are left out, so a ratio of first steps' rates isn't a film's selectivity. This method's transition states missed our check against measurements: r²SCAN+rVV10 put 18 of 19, mostly of small molecules on silicon and metals, lower against the gas than experiments do, and was off by 0.38 eV on average (76% of their mean size, or 3.7 decades in a rate at 250 °C), and rev-vdW-DF2 by 0.30 eV (59%). A second check judged r²SCAN+rVV10's mean errors by pass marks that we fixed beforehand. Its measurements are mostly of small molecules, and its desorptions mostly of weakly bound ones, near 200 K. The 55 free-energy barriers to desorption from metals were 22% off, mostly too high, which passes, but is no better than guessing one value for all (rev-vdW-DF2 was 30% off, mostly too low, and misses). Without Au and Ag r²SCAN+rVV10's error is 32%, which would miss. The 31 on bare oxides and graphite were 18% off, which passes (rev-vdW-DF2 was 29% off, and misses). The 20 prefactors of desorption were 1.5 decades off, mostly too high, which only just passes, but is no better than guessing one value for all. The 16 free-energy barriers to a first reaction on metals were 26% off, mostly too low, which misses (rev-vdW-DF2 was 26% off, mostly too low, and misses). The 14 free-energy barriers to a layer's decomposition on metals were 51% off, mostly too high, which misses, and is no better than guessing one value for all (rev-vdW-DF2 was 50% off, and misses). The worst was four times too high, in a perfect layer that left its fragments no free site, and 3 more layers gave no value. The 10 chances that a precursor reacts at a collision were 4.2 decades off, too high in 8, which misses, and is no better than guessing one value for all (rev-vdW-DF2 was 4.0 decades off, too high in 8, and misses). About half of those references are our estimates from the dose that saturates a face, whereas the calculation is for its best site. The 12 chances that H₂ or CH₄ reacts at a collision with a metal were 1.6 decades off, too high in 12, which passes (rev-vdW-DF2 was 1.0 decades off, too high in 10, and passes). The 43 full layers' densities were 27% off, which misses. On metals the outcome was right for 42 of 43 molecules that react on heating, and 18 of 27 that leave whole, which misses. Another 5 of its slowest cases hadn't ended. No rate was checked for a precursor of Mo, Ru or Hf, on a native oxide, or for any precursor on a layer. The SiO₂ slab isn't in its lowest form. The values here count from the slab as it was prepared, unless they say otherwise.", "definitions": "Energies are electronic ones, in eV, with no zero-point term. A binding energy, a top and a reaction energy count from the surface and the molecule apart, and are negative where they lie lower. A reaction's top is its highest saddle, or what stands in for one, and its products may lie higher still. Its barrier is that top above the whole molecule's bound state, as it's given. No barrier was searched between that state and the gas or a path's start, so the desorption barrier is taken as the binding's size. A reaction's values are those of the site where its path was followed, and its product may lie lower at another. A table of the fastest reaction's rates takes each method's own fastest at each temperature. But on a layer each reaction's way in from the gas was followed too, and gives the top where it's the harder step. A layer's loss counts from the intact layer, with any co-reactant apart. It's that of one of the better-held molecules, so a weaker one may go sooner, and the last ones later. A method that has no value for it is given r²SCAN+rVV10's in the fates. Those and the uptakes are a freshly dosed layer's, before any co-reactant. A star marks what is bound to the surface, and ·H a molecule or ligand that has taken up a hydrogen.", "rates": {"about": "Rates are by transition-state theory, from each named method's energies on r²SCAN+rVV10's structures, with a value for each temperature. The spread is the range of the methods' logarithms. rev-vdW-DF2 and optB88-vdW are close kin, so their agreement shows little. Gases are ideal, with their translation, rigid rotation, symmetry number and spin. Calculated vibrations are r²SCAN+rVV10's harmonic ones, of the whole molecule and of the surface's light atoms that it engages. A small imaginary one counts as real, and any under 50 cm⁻¹ is raised to that. Estimated vibrations come from a rule of ours, which turns a gas's rigid motions into soft vibrations and is fitted to calculated ones, so their prefactors are only typical ones. On 919 calculated states, most of them outside that fit, it misses the free energy's thermal part by 12% on average (about 13-fold in a rate at 280 °C), and by far more with bulky ligands, so it's shifted to match a like calculated state where there is one. For a bulky precursor that is bonded or reacting on an insulator's layer, that shift instead comes from fits of ours to how tightly its structure is held, made on about 4,000 calculated states. With each face left out in turn, they miss those states' thermal part by 5% on average (about threefold in a rate at 250 °C). They're less sure in the most crowded states, and at a top that is no saddle. On a conductor's layer the same fits are used, and are less sure, since they were made on insulators. They're corrected there by half of their mean miss on the clean face, for that precursor or else for others. Every site is taken to cover 0.2 nm², to match the calculated one, to ignore its neighbours and to trap each molecule that strikes it while it's empty. Desorption follows from that by detailed balance. “At once” marks a constant over kT/h, about 10¹³ s⁻¹, where this theory fails and no spread is given. A reaction's rate is how fast an unreacted site is converted for good, if that were its only reaction. A product can fall back until its by-product leaves, or until a further step uses it up, which is assumed to take a second. Only the time that a site spends unreacted is counted, so a rate can exceed that step's. A reaction with no barrier, whose product lies below the bound molecule, is taken straight from the gas, with no wait as that molecule, so its rate is an upper limit. A layer's group that leaves as a molecule counts as lost only once it's in the gas. An H atom that splits off an arriving molecule on a metal is assumed not to return. The rate includes the wait for a molecule, so it can't exceed the collisions, and methods that all reach that limit may still differ on the barrier. Tunnelling, other conformers and a weakly bound molecule's free gliding are left out, so the spread isn't the whole error. These are single steps on an ideal face, and not rates of growth.", "celsius": [150, 250, 350], "pressures_Pa": {"precursor": 10, "inhibitor": 100, "co-reactant": 100}}, "surfaces": {"Ru(0001)": {"is": "bare Ru(0001)", "work_function_eV": {"r²SCAN+rVV10": 5.14}}, "SiO₂": {"is": "amorphous SiO₂ with 4.1 OH per nm²", "note": "This is one patch of 1.5 nm² of one glass, whose sites differ from each other and from other patches'. It has strained small rings, and hollows about 5 Å deep.", "its_form_here": "These are the values of another form of the surface, 0.02 eV below the prepared one in r²SCAN+rVV10, to which it relaxed once a molecule was taken off.", "slab's_band_edges_from_the_vacuum_eV": {"r²SCAN+rVV10": {"highest_filled": -7.94, "lowest_empty": -1.73}, "HSE06-D3(BJ)": {"highest_filled": -8.88, "lowest_empty": -1.54}}}}, "precursor_on_the_clean_surfaces": {"Ru(0001)": {"cell": "1.57 nm², 100 atoms before the gas, 3×3 k-points and 510 eV", "doubts": ["Some of these results are doubtful; see the notes after them."], "whole_molecule": {"held_by": "no bond or hydrogen bond, going by distances", "shortest_distances_Å": {"its H to the face's Ru": 1.98}, "its_most_stretched_bond": "C–H, by 4%", "bader_charge_of_the_bound_molecule_e": 0.1, "binding_energy_eV": {"r²SCAN+rVV10": -1.57, "rev-vdW-DF2": -1.21, "optB88-vdW": -1.36, "spread": "0.36 eV (23%)"}, "vibrations": "calculated", "desorption": {"log10_prefactor_per_second_at_250_C": 19.3, "log10_rate_constant_per_second": {"r²SCAN+rVV10": [0.1, 3.8, 6.2], "rev-vdW-DF2": [4.3, 7.2, 9.1], "optB88-vdW": [2.6, 5.8, 8.0], "spread": [4.2, 3.4, 2.9]}}}, "fastest_reaction_by_r²SCAN+rVV10_at_250_C": {"equation": "SiH₂(NEt₂)₂ → SiH(NEt₂)₂* + H*", "doubts": ["Some of these results are doubtful; see the notes after them."], "sort": "scission of its Si–H bond", "bader_charge_of_the_gas's_atoms_at_its_end_e": 0.05, "reaction_energy_eV": {"r²SCAN+rVV10": -4.44, "rev-vdW-DF2": -3.83, "optB88-vdW": -3.69, "spread": "0.75 eV (17%)"}, "vibrations": "calculated", "notes_on_the_results": {"doubts": ["No barrier was found on the path to its product, so its rate is an upper limit."]}}, "other_reactions": [{"equation": "SiH₂(NEt₂)₂ → C₈H₂₁N₂Si* + H*, by C–H scission", "doubts": ["Some of these results are doubtful; see the notes after them."], "r²SCAN+rVV10": {"reaction_energy_eV": -4.32}, "notes_on_the_results": {"doubts": ["Another proposed path, which might be lower, came to nothing in DFT."]}}], "notes_on_the_results": {"doubts": ["One of its paths starts from a minimum at about -4.3 eV in r²SCAN+rVV10, which lies below the bound molecule but wasn't counted as whole. A molecule that settles there is held more firmly, and may face higher barriers, than is given."]}}, "SiO₂": {"cell": "1.45 nm², 101 atoms before the gas, 1×1 k-points and 540 eV", "whole_molecule": {"held_by": "1 hydrogen bond between its N and the face's H", "shortest_distances_Å": {"its N to the face's H": 1.64}, "its_most_stretched_bond": "Si–N, by 3%", "bader_charge_of_the_bound_molecule_e": 0.12, "binding_energy_eV": {"r²SCAN+rVV10": -1.17, "rev-vdW-DF2": -1.11, "optB88-vdW": -1.46, "HSE06-D3(BJ)": -1.25, "ωB97M-V": -1.16, "spread": "0.35 eV (30%)"}, "vibrations": "calculated", "desorption": {"log10_prefactor_per_second_at_250_C": 19.6, "log10_rate_constant_per_second": {"r²SCAN+rVV10": [6.8, 9.2, 10.9], "rev-vdW-DF2": [7.4, 9.7, 11.3], "optB88-vdW": [3.2, 6.4, 8.5], "HSE06-D3(BJ)": [5.7, 8.4, 10.2], "ωB97M-V": [6.8, 9.3, 10.9], "spread": [4.2, 3.3, 2.8]}}}, "fastest_reaction_by_r²SCAN+rVV10_at_250_C": {"equation": "O–H* + SiH₂(NEt₂)₂ → O–SiH₂(NEt₂)* + HNEt₂", "doubts": ["Some of these results are doubtful; see the notes after them."], "sort": "exchange of its NEt₂ with the face's O–H", "lengths_at_its_top_Å": {"O–H, parting": 1.36, "H–N, forming": 1.03, "Si–O, forming": 2.29}, "reaction_energy_with_the_by_product_in_the_gas_eV": {"r²SCAN+rVV10": -0.92, "rev-vdW-DF2": -0.85, "optB88-vdW": -0.97, "HSE06-D3(BJ)": -0.94, "ωB97M-V": -0.92, "spread": "0.12 eV (13%)"}, "the_same_with_the_product_settled_to_a_lower_form_which_the_rates_do_not_use_eV": {"r²SCAN+rVV10": -1.19, "rev-vdW-DF2": -1.11, "optB88-vdW": -1.37, "HSE06-D3(BJ)": -1.25, "ωB97M-V": -1.25, "spread": "0.26 eV (22%)"}, "desorption_barrier_of_the_by_product_eV": {"r²SCAN+rVV10": 0.46, "rev-vdW-DF2": 0.42, "optB88-vdW": 0.7, "HSE06-D3(BJ)": 0.55, "ωB97M-V": 0.56, "spread": "0.28 eV (61%)"}, "vibrations": "calculated", "log10_prefactor_per_second_at_250_C": 11.1, "notes_on_the_results": {"doubts": ["An approximate top stands in for its transition state, so its rate is rough.", "Its top is a saddle that a separate search of ours found, and wasn't converged again here."]}}, "other_reactions": [{"equation": "O–H* + SiH₂(NEt₂)₂ → O–SiH(NEt₂)₂* + H₂", "r²SCAN+rVV10": {"reaction_energy_with_the_by_product_in_the_gas_eV": -1.98}}]}}, "inhibitor_on_the_clean_surfaces": {"Ru(0001)": {"cell": "1.01 nm², 64 atoms before the gas, 3×3 k-points and 510 eV", "whole_molecule": {"held_by": "1 bond between its N and the face's Ru", "shortest_distances_Å": {"its N to the face's Ru": 2.35}, "its_most_stretched_bond": "Si–N, by 5%", "bader_charge_of_the_bound_molecule_e": 0.03, "binding_energy_eV": {"r²SCAN+rVV10": -1.45, "rev-vdW-DF2": -1.1, "optB88-vdW": -1.15, "spread": "0.35 eV (24%)"}, "vibrations": "calculated", "desorption": {"log10_prefactor_per_second_at_250_C": 18.7, "log10_rate_constant_per_second": {"r²SCAN+rVV10": [1.7, 5.0, 7.2], "rev-vdW-DF2": [5.9, 8.4, 10.0], "optB88-vdW": [5.3, 7.9, 9.6], "spread": [4.2, 3.4, 2.8]}}}, "fastest_reaction_by_r²SCAN+rVV10_at_250_C": {"equation": "SiMe₃(NMe₂) → C₅H₁₄NSi* + H*, by C–H scission", "doubts": ["Some of these results are doubtful; see the notes after them."], "sort": "scission of one of its C–H bonds", "lengths_at_its_top_Å": {"C–H, parting": 1.45}, "bader_charge_of_the_gas's_atoms_at_its_end_e": -0.6, "reaction_energy_eV": {"r²SCAN+rVV10": -2.25, "rev-vdW-DF2": -1.81, "optB88-vdW": -1.68, "spread": "0.57 eV (25%)"}, "vibrations": "calculated", "log10_prefactor_per_second_at_250_C": 12.0, "notes_on_the_results": {"doubts": ["Its reaction energy is that of a lower form of the product, to which no way was calculated."]}}, "other_reactions": [{"equation": "SiMe₃(NMe₂) → SiMe₃* + NMe₂*", "doubts": ["Some of these results are doubtful; see the notes after them."], "r²SCAN+rVV10": {"reaction_energy_eV": -2.14}, "notes_on_the_results": {"doubts": ["No path was found.", "On its path the molecule comes near its periodic image, so the values include that contact.", "Its reaction energy is that of a lower form of the product, to which no way was calculated."]}}]}, "SiO₂": {"cell": "1.45 nm², 101 atoms before the gas, 1×1 k-points and 540 eV", "whole_molecule": {"held_by": "1 hydrogen bond between its N and the face's H", "shortest_distances_Å": {"its N to the face's H": 1.61}, "its_most_stretched_bond": "Si–N, by 3%", "bader_charge_of_the_bound_molecule_e": 0.12, "binding_energy_eV": {"r²SCAN+rVV10": -1.08, "rev-vdW-DF2": -1.06, "optB88-vdW": -1.3, "HSE06-D3(BJ)": -1.18, "ωB97M-V": -1.06, "spread": "0.24 eV (22%)"}, "vibrations": "calculated", "desorption": {"log10_prefactor_per_second_at_250_C": 18.4, "log10_rate_constant_per_second": {"r²SCAN+rVV10": [6.5, 8.8, 10.3], "rev-vdW-DF2": [6.8, 9.0, 10.5], "optB88-vdW": [4.0, 6.7, 8.6], "HSE06-D3(BJ)": [5.4, 7.9, 9.6], "ωB97M-V": [6.9, 9.1, 10.6], "spread": [2.9, 2.4, 2.0]}}}, "fastest_reaction_by_r²SCAN+rVV10_at_250_C": {"equation": "O–H* + SiMe₃(NMe₂) → O–SiMe₃* + HNMe₂", "doubts": ["Some of these results are doubtful; see the notes after them."], "sort": "exchange of its NMe₂ with the face's O–H", "lengths_at_its_top_Å": {"O–H, parting": 2.16, "H–N, forming": 1.02, "Si–O, forming": 1.93}, "reaction_energy_with_the_by_product_in_the_gas_eV": {"r²SCAN+rVV10": -0.99, "rev-vdW-DF2": -0.92, "optB88-vdW": -1.02, "HSE06-D3(BJ)": -1.01, "ωB97M-V": -1.0, "spread": "0.10 eV (10%)"}, "desorption_barrier_of_the_by_product_eV": {"r²SCAN+rVV10": 0.51, "rev-vdW-DF2": 0.47, "optB88-vdW": 0.66, "HSE06-D3(BJ)": 0.54, "ωB97M-V": 0.54, "spread": "0.19 eV (37%)"}, "vibrations": "calculated", "log10_prefactor_per_second_at_250_C": 12.1, "notes_on_the_results": {"doubts": ["An approximate top stands in for its transition state, so its rate is rough.", "Its top is a saddle that a separate search of ours found, and wasn't converged again here."]}}}}, "inhibitor_layers": {"Ru(0001)": {"form": "a layer of SiC₅H₁₄N from SiMe₃(NMe₂), held by C–Ru and N–Ru bonds (SiMe₃(NMe₂) → SiC₅H₁₄N* + ½ H₂)", "molecules_in_the_cell": 3, "molecules_per_nm2": 1.9, "height_Å": 5.4, "bonds_to_the_face": {"C–Ru": {"for_each_molecule": 3.0, "mean_Å": 2.33}, "N–Ru": {"for_each_molecule": 1.0, "mean_Å": 2.34}}, "share_of_the_face_hidden_from_above": 0.8, "widest_opening_from_above_Å": 1.8, "widest_opening_with_one_missing_Å": 7.6, "energy_of_adding_the_first_eV": {"r²SCAN+rVV10": -1.65, "rev-vdW-DF2": -1.35, "optB88-vdW": -1.29, "spread": "0.36 eV (22%)"}, "loss_by_heat": {"equation": "C₅H₁₄NSi* → CH₂* + C₄H₁₂NSi*", "doubts": ["Only the scission of one of each molecule's Si–C bonds was searched. Its other bonds may part far sooner.", "Some of these results are doubtful; see the notes after them."], "reaction_energy_eV": {"r²SCAN+rVV10": -0.73, "rev-vdW-DF2": -0.68, "optB88-vdW": -0.59, "spread": "0.14 eV (19%)"}, "vibrations": "calculated and estimated", "log10_rate_of_crossing_its_top_per_molecule_per_second": {"r²SCAN+rVV10": [10.1, 10.6, 11.0], "rev-vdW-DF2": [10.3, 10.8, 11.1], "optB88-vdW": [9.4, 10.1, 10.5], "spread": [0.9, 0.7, 0.6]}, "notes_on_the_results": {"doubts": ["By r²SCAN+rVV10 at 250 °C its product mostly falls back, so its rate of crossing is an upper limit on its decomposing by this path.", "Another proposed path, which might be lower, came to nothing in DFT.", "In C₅H₁₄NSi* → CH₂* + C₄H₁₂NSi* nothing was followed to the gas. Its products were reached by no joined path, and may still lie far above their lowest places. So the molecule may decompose nearly as fast as it crosses that top.", "Its reaction energy is that of a lower form of the product, to which no way was calculated."]}}, "loss_by_H₂O": {"equation": "C₅H₁₄NSi* + H₂O → SiMe₃(NMe₂) + OH*", "doubts": ["Some of these results are doubtful; see the notes after them."], "reaction_energy_with_the_by_product_in_the_gas_eV": {"r²SCAN+rVV10": 0.86, "rev-vdW-DF2": 0.68, "optB88-vdW": 0.64, "spread": "0.22 eV (26%)"}, "the_same_with_the_product_settled_to_a_lower_form_which_the_rates_do_not_use_eV": {"r²SCAN+rVV10": 0.73, "rev-vdW-DF2": 0.61, "optB88-vdW": 0.6, "spread": "0.13 eV (18%)"}, "vibrations": "calculated", "log10_rate_per_molecule_per_second": {"r²SCAN+rVV10": [-1.7, -0.8, -0.2], "rev-vdW-DF2": [-3.2, -2.1, -1.3], "optB88-vdW": [-2.2, -1.3, -0.6], "spread": [1.5, 1.3, 1.1]}, "notes_on_the_results": {"doubts": ["The layer is crowded, in that its weakest molecule gains 0.4 eV less than a lone one in r²SCAN+rVV10. Any one molecule's loss can relieve that, so a fast loss may only thin the layer."]}}}, "SiO₂": {"form": "a layer of SiC₃H₉ from SiMe₃(NMe₂), held by Si–O bonds, in place of some of the face's H (SiMe₃(NMe₂) + H* → SiC₃H₉* + C₂H₇N)", "molecules_in_the_cell": 4, "molecules_per_nm2": 2.8, "height_Å": 3.1, "bonds_to_the_face": {"Si–O": {"for_each_molecule": 1.0, "mean_Å": 1.67}}, "share_of_the_face_hidden_from_above": 0.79, "widest_opening_from_above_Å": 3.2, "widest_opening_with_one_missing_Å": 5.1, "face's_protons_left_in_the_cell": {"O–H": 2}, "energy_of_adding_the_first_eV": {"r²SCAN+rVV10": -1.06, "rev-vdW-DF2": -0.97, "optB88-vdW": -1.11, "HSE06-D3(BJ)": -1.12, "ωB97M-V": -1.06, "spread": "0.15 eV (14%)"}, "loss_by_heat": {"equation": "C₃H₉OSi* + H* → C₃H₁₀OSi", "doubts": ["Some of these results are doubtful; see the notes after them."], "reaction_energy_with_the_by_product_in_the_gas_eV": {"r²SCAN+rVV10": 2.16, "rev-vdW-DF2": 1.95, "optB88-vdW": 2.21, "HSE06-D3(BJ)": 2.31, "ωB97M-V": 2.17, "spread": "0.36 eV (17%)"}, "vibrations": "calculated and estimated", "log10_rate_per_molecule_per_second": {"r²SCAN+rVV10": [-5.6, -1.4, 1.1], "rev-vdW-DF2": [-3.7, -0.4, 1.9], "optB88-vdW": [-6.0, -1.5, 1.2], "HSE06-D3(BJ)": [-7.2, -2.5, 0.2], "ωB97M-V": [-5.7, -1.7, 0.8], "spread": [3.5, 2.1, 1.7]}, "notes_on_the_results": {"doubts": ["Its top has no imaginary vibration among the atoms that were moved, so it's very flat, or needs more of the face to move.", "A path with a saddle 0.28 eV lower was passed over, for its poorer product or its other stages.", "The step C₃H₉OSi* + H* → C₃H₁₀OSi uses up a cell's 2 remaining acidic H, so by itself it can take at most 2 of its 4 molecules, and only thins the layer.", "The layer is crowded, in that its weakest molecule gains 0.4 eV less than a lone one in r²SCAN+rVV10. Any one molecule's loss can relieve that, so a fast loss may only thin the layer."]}}, "loss_by_H₂O": {"equation": "C₃H₉Si* + H₂O → C₃H₁₀OSi + H*", "doubts": ["Some of these results are doubtful; see the notes after them."], "reaction_energy_with_the_by_product_in_the_gas_eV": {"rev-vdW-DF2": 0.29, "optB88-vdW": 0.51, "HSE06-D3(BJ)": 0.46, "ωB97M-V": 0.45}, "vibrations": "calculated", "log10_rate_per_molecule_per_second": {"rev-vdW-DF2": [-12.5, -9.8], "HSE06-D3(BJ)": [-14.0, -11.0, -9.0], "ωB97M-V": [-13.4, -10.5, -8.6]}, "notes_on_the_results": {"doubts": ["The layer is crowded, in that its weakest molecule gains 0.4 eV less than a lone one in r²SCAN+rVV10. Any one molecule's loss can relieve that, so a fast loss may only thin the layer."]}}}}, "precursor_on_a_full_layer": {"Ru(0001)": {"note": "These take the layer as given, though r²SCAN+rVV10 doesn't show it to stay at 150 or 250 or 350 °C.", "cell": "1.57 nm², with 163 atoms in the slab and its layer, 2×2 k-points and a cutoff of 510 eV", "whole_molecule": {"held_by": "no bond or hydrogen bond, going by distances", "shortest_distances_Å": {"its H to an inhibitor's H": 2.13}, "height_of_its_Si_above_the_undisturbed_layer's_highest_heavy_atom_Å": 1.8, "bader_charge_of_the_bound_molecule_e": -0.01, "binding_energy_eV": {"r²SCAN+rVV10": -0.54, "rev-vdW-DF2": -0.47, "optB88-vdW": -0.7, "spread": "0.23 eV (43%)"}, "vibrations": "estimated", "desorption": {"log10_rate_constant_per_second": {"r²SCAN+rVV10": ["at once", "at once", "at once"], "rev-vdW-DF2": ["at once", "at once", "at once"], "optB88-vdW": [11.9, "at once", "at once"]}}}, "other_reactions": [{"equation": "SiH₂(NEt₂)₂ → C₈H₂₁N₂Si* + H*, by C–H scission", "doubts": ["Some of these results are doubtful; see the notes after them."], "r²SCAN+rVV10": {"reaction_energy_eV": -0.45}, "notes_on_the_results": {"doubts": ["Its saddle wasn't followed down to the reactants and the products.", "The search moved inhibitors by up to 3.9 Å across the face, and the energies include that. No barrier to those moves was calculated, so the layer may block more than this shows."]}}]}}, "precursor_on_a_layer_with_one_molecule_missing": {"Ru(0001)": {"note": "These take the layer as given, though r²SCAN+rVV10 doesn't show it to stay at 150 or 250 or 350 °C.", "cell": "1.57 nm², with 142 atoms in the slab and its layer, 2×2 k-points and a cutoff of 510 eV", "doubts": ["Some of these results are doubtful; see the notes after them."], "not_searched": ["No further reaction was searched, since in the learned potential the precursor reacts freely with the face itself."], "whole_molecule": {"held_by": "bonding of its Si to the face's Ru, bonding of its H to the face's Ru and bonding of its N to the face's Ru", "shortest_distances_Å": {"its H to the face's Ru": 1.66, "its Si to the face's Ru": 2.34}, "height_of_its_Si_above_the_undisturbed_layer's_highest_heavy_atom_Å": -2.7, "bader_charge_of_the_bound_molecule_e": 0.09, "binding_energy_eV": {"r²SCAN+rVV10": -3.85, "rev-vdW-DF2": -3.29, "optB88-vdW": -3.39, "spread": "0.56 eV (15%)"}, "vibrations": "estimated", "desorption": {"log10_prefactor_per_second_at_250_C": 19.9, "log10_rate_constant_per_second": {"r²SCAN+rVV10": [-25.4, -16.7, -10.8], "rev-vdW-DF2": [-18.6, -11.2, -6.2], "optB88-vdW": [-19.8, -12.2, -7.1], "spread": [6.8, 5.5, 4.6]}}}, "fastest_reaction_by_r²SCAN+rVV10_at_250_C": {"equation": "SiH₂(NEt₂)₂ → its products* (Si–H parted)", "doubts": ["Some of these results are doubtful; see the notes after them."], "sort": "the reaction of a pose as DFT relaxed it", "reaction_energy_eV": {"r²SCAN+rVV10": -3.93, "rev-vdW-DF2": -3.35, "optB88-vdW": -3.37, "spread": "0.58 eV (15%)"}, "vibrations": "estimated", "notes_on_the_results": {"doubts": ["No barrier was found on the path to its product, so its rate is an upper limit.", "That nothing hinders its way from the gas is the learned potential's finding alone."]}}, "other_reactions": [{"equation": "SiH₂(NEt₂)₂ → SiH(NEt₂)₂* + H*", "doubts": ["Some of these results are doubtful; see the notes after them."], "r²SCAN+rVV10": {"reaction_energy_eV": -3.93}, "notes_on_the_results": {"doubts": ["The search moved inhibitors by up to 2.9 Å across the face, and the energies include that. No barrier to those moves was calculated, so the layer may block more than this shows."]}}], "notes_on_the_results": {"doubts": ["The search moved inhibitors by up to 2.9 Å across the face, and the energies include that. No barrier to those moves was calculated, so the layer may block more than this shows."]}}, "SiO₂": {"note": "These take the layer as given, though r²SCAN+rVV10 doesn't show it to stay at 350 °C.", "cell": "1.45 nm², with 137 atoms in the slab and its layer, 1×1 k-points and a cutoff of 540 eV", "not_searched": ["The clean face's reaction O–H* + SiH₂(NEt₂)₂ → O–SiH(NEt₂)₂* + H₂ wasn't searched here."], "whole_molecule": {"held_by": "no bond or hydrogen bond, going by distances", "shortest_distances_Å": {"its H to an inhibitor's H": 2.19}, "height_of_its_Si_above_the_undisturbed_layer's_highest_heavy_atom_Å": 1.9, "bader_charge_of_the_bound_molecule_e": 0.0, "binding_energy_eV": {"r²SCAN+rVV10": -0.72, "rev-vdW-DF2": -0.64, "optB88-vdW": -1.01, "HSE06-D3(BJ)": -0.75, "ωB97M-V": -0.82, "spread": "0.37 eV (51%)"}, "vibrations": "estimated", "desorption": {"log10_rate_constant_per_second": {"r²SCAN+rVV10": [11.7, "at once", "at once"], "rev-vdW-DF2": [12.6, "at once", "at once"], "optB88-vdW": [8.2, 10.3, 11.6], "HSE06-D3(BJ)": [11.3, 12.8, "at once"], "ωB97M-V": [10.5, 12.1, "at once"], "spread": [4.4, null, null]}}}, "fastest_reaction_by_r²SCAN+rVV10_at_250_C": {"equation": "O–H* + SiH₂(NEt₂)₂ → O–SiH₂(NEt₂)* + HNEt₂", "sort": "exchange of its NEt₂ with the face's O–H", "lengths_at_its_top_Å": {"O–H, parting": 1.51, "H–N, forming": 1.09, "Si–O, forming": 2.48}, "reaction_energy_with_the_by_product_in_the_gas_eV": {"r²SCAN+rVV10": -0.65, "rev-vdW-DF2": -0.54, "optB88-vdW": -0.75, "HSE06-D3(BJ)": -0.68, "ωB97M-V": -0.71, "spread": "0.21 eV (32%)"}, "desorption_barrier_of_the_by_product_eV": {"r²SCAN+rVV10": 0.4, "rev-vdW-DF2": 0.37, "optB88-vdW": 0.57, "HSE06-D3(BJ)": 0.41, "ωB97M-V": 0.49, "spread": "0.20 eV (50%)"}, "vibrations": "calculated and estimated", "log10_prefactor_per_second_at_250_C": 11.2}}}, "comparison": {"about": "These are calculated steps on ideal slabs, and no forecast of whether or where a film grows, even where the methods agree. A rule that we built on such steps called 22 of 50 published cases of selective deposition rightly (44%), where always saying “no selectivity” gets 25. What follows comes from the same states as the rates above. The precursor's uptake is how often an empty site gains it for at least a second. Where the bound molecule stays that long, every collision is assumed to count, less any that a calculated saddle before that state turns back. Otherwise it's the collisions times the chance of its likeliest reaction that leaves its central atom there. It has a range where a product can fall back or carry that atom off, or where the whole molecule, if it ignored its neighbours, would fill most sites but leaves within a second, as the further step that uses that state up takes a second or no time. Where r²SCAN+rVV10 has a by-product leave within that second, its calculated exit is the further step, and gives no range. By our own criterion the inhibitor stays where a lone molecule takes the layer's form within 100 s at 100 Pa, and then can't return to the gas within a second. A form that loses an H to a metal, or an acidic one to a bare metallic nitride's N or a metal's adsorbed O (whose hop to the metal is assumed), stays instead unless it's over 0.2 eV uphill in free energy, with that H adsorbed or gone as H₂ at 0.1 Pa, and always where we lack the H's energy. The layer is then taken to be complete, unless heat removes one of its molecules, or takes one over the top of a scission on a metal (other than a β hydrogen's), within a second, which may only thin it, and the precursor then has no rate. Nor has it where a form that wouldn't last crosses such a top, or loses one of two fragments other than H, sooner than it returns to the gas. Otherwise, where no form stays the surface is taken to be clean, though a few molecules may still break there, and where only another form does, whose layer wasn't calculated, the precursor has no rate. A layer is full by our own cut-off on what a further molecule gains, and a missing molecule's site is as it was before the inhibitor came. Further bonds, cross-links and reactions of a molecule's leftover ligands are left out, and only a few sorts of loss were searched. A form that has given off a by-product is assumed not to return, though on a hydroxylated oxide it might, by taking a neighbouring OH's proton.", "the_inhibitor's_fate": {"Ru(0001)": {"note": "These leave out a possible way of decomposing, which wasn't searched.", "r²SCAN+rVV10": ["thins or decomposes", "thins or decomposes", "thins or decomposes"], "rev-vdW-DF2": ["thins or decomposes", "thins or decomposes", "thins or decomposes"], "optB88-vdW": ["thins or decomposes", "thins or decomposes", "thins or decomposes"]}, "SiO₂": {"r²SCAN+rVV10": ["stays", "stays", "is thinned by heat"], "rev-vdW-DF2": ["stays", "stays", "is thinned by heat"], "optB88-vdW": ["stays", "stays", "is thinned by heat"], "HSE06-D3(BJ)": ["stays", "stays", "is thinned by heat"], "ωB97M-V": ["stays", "stays", "is thinned by heat"]}}, "log10_of_the_precursor's_uptake_on_Ru(0001)_over_that_on_SiO₂": {"without the inhibitor": {"r²SCAN+rVV10": [0.0, 0.3, 1.4], "rev-vdW-DF2": [0.0, 0.7, 1.9], "optB88-vdW": [0.0, 0.0, 0.2], "spread": [0.0, 0.7, 1.7]}}, "at_250_C": {"the inhibitor": "By r²SCAN+rVV10, on Ru(0001) the inhibitor thins or decomposes, and on SiO₂ it stays. On Ru(0001) heat breaks up a better-held molecule of the layer in very roughly 10^-11 s (C₅H₁₄NSi* → CH₂* + C₄H₁₂NSi*, -0.7 eV), though its fragments may rejoin. What that leaves can differ from the calculated gap. On Ru(0001) H₂O removes a better-held molecule of the layer in about 10^1 s (C₅H₁₄NSi* + H₂O → SiMe₃(NMe₂) + OH*, +0.9 eV), which may only thin it, as it's crowded. What that leaves can differ from the calculated gap. On SiO₂ the inhibitor's own barrier is rough, as its top is no saddle. On SiO₂ heat removes a better-held molecule of the layer in very roughly 10^1 s (C₃H₉OSi* + H* → C₃H₁₀OSi, +2.2 eV), but that uses up the acidic H, and so only thins it. What that leaves can differ from the calculated gap. On SiO₂ one more molecule would still lower the free energy, by about 0.5 eV. On SiO₂ our full layer is denser than most measured trimethylsilyl layers on silica, so a real one may block far less. The film's own surface is like SiO₂, so in this model further doses of the inhibitor would fare on the film as they do there.", "without the inhibitor": "By r²SCAN+rVV10, on Ru(0001) the precursor is taken up by reacting (SiH₂(NEt₂)₂ → SiH(NEt₂)₂* + H*), at about 10^4 s⁻¹. On Ru(0001) DFT didn't search for a barrier on the way to that path's start, so the rate may be too high. On SiO₂ the precursor is taken up by reacting (O–H* + SiH₂(NEt₂)₂ → O–SiH₂(NEt₂)* + HNEt₂), at very roughly 10^4 s⁻¹. On SiO₂ the top is approximate, so the rate is rough. On SiO₂ part of that reaction's way has no calculated top, so the rate may be too high. Its calculated uptake is within tenfold on the two by all 3 methods. It's over 1 s⁻¹ on both by all 3 methods."}}, "run_times": {"about": "Measured hours of all the calculations that this pair draws on, most of which other records share. A card is a GPU.", "programs": ["dft", "dft", "PET-MAD-S 1.6.0", "simple-dftd3 1.7"], "r²SCAN+rVV10": {"core_hours": 2252.21}, "rev-vdW-DF2": {"core_hours": 260.78}, "optB88-vdW": {"core_hours": 255.9}, "HSE06-D3(BJ)": {"core_hours": 24.15, "card_hours": 0.19}, "ωB97M-V": {"core_hours": 75.47, "card_hours": 0.35}, "searches, and other runs": {"core_hours": 608.16, "card_hours": 0.24}}}